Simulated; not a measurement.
{"formula": "Cu3Ag", "space_group": "C2/m", "property": "plasma frequency and Fermi velocity", "method": {"name": "r²SCAN", "program": "The DFT code and BoltzTraP2 26.3.1", "known_error": "In our tests on 28 metals, its plasma frequencies missed the measured ones by 13% in the median and were mostly too high, most of all in the magnets Fe and FeSn, at 1.7 and 2.6 times the measured."}, "notes": ["BoltzTraP2 interpolated the bands from 4225 irreducible k-points. The sums over the Fermi surface are at 300 K, without spin–orbit coupling. The plasma frequency is Drude's, unscreened. All electrons are taken to have one mean free path λ, which isn't calculated. Correlations that make electrons heavier are left out."], "caution": "The crystal's structure or ground state is in some doubt; see the notes after the results.", "values": {"plasma_frequency_eV": 8.18, "rms_fermi_velocity_1e5_m_per_s": 11.0, "resistivity_times_mean_free_path_1e-16_ohm_m2": 8.33, "lowest_plasma_frequency_eV": 8.03, "highest_plasma_frequency_eV": 8.43, "resistivity_times_mean_free_path_along_best_axis_1e-16_ohm_m2": 8.01, "resistivity_times_mean_free_path_along_worst_axis_1e-16_ohm_m2": 8.59}, "structure": {"cell": {"a": 17.12, "b": 2.682, "c": 4.534, "beta": 93.01}, "sites": [["Cu", "2a", 0, 0, 0], ["Cu", "2d", 0, 0.5, 0.5], ["Cu", "4i", 0.1214, 0, 0.3649], ["Cu", "4i", 0.2559, 0, 0.7347], ["Ag", "4i", 0.3723, 0, 0.1367]], "relaxed_in": "r²SCAN", "starting_structure": "a calculated one from the Open Quantum Materials Database"}, "ground_state": {"method": "r²SCAN", "program": "dft", "energy_above_hull_meV_per_atom": 109, "magnetic_order": "none"}, "notes_on_the_results": {"notes": ["The plasma frequency is 8.43 eV at 28° from the normal to the ab plane, 8.07 at 13° from [10−1] and 8.03 along b, with a root mean square of 8.18. On their own k-mesh, these sums have 0.28 states per eV and atom at the Fermi level.", "The resistivity times λ is 8.01 × 10⁻¹⁶ Ω m² at 32° from the normal to the ab plane, 8.41 along b and 8.59 at 17° from [10−1], with a harmonic mean of 8.33.", "The remaining notes are on the crystal's structure and ground state.", "Another structure of this formula, one from OQMD in space group P4/nmm, lies 51 meV per atom below the crystal."]}, "run_times": {"this_property": ["r²SCAN single point with band energies, 12 runs (8 atoms, 450 k-points): from 5 s (bands at 221 k-points) to 28 s (bands at 845 k-points) on 16 vCPUs, summing to 3.8 min.", "BoltzTraP2, band interpolation and Boltzmann transport, 3 runs (8 atoms, 7 bands): from 12 s (221 irreducible k-points) to 18 s (1,530 irreducible k-points) on 4 vCPUs (AMD EPYC), summing to 43 s.", "BoltzTraP2, band interpolation and Boltzmann transport (8 atoms, 7 bands, 4,225 irreducible k-points): 42 s on 32 vCPUs (AMD EPYC).", "Together these used 87 vCPU-minutes."]}}